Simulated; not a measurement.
{"formula": "Cu2NiSn", "space_group": "Fm-3m", "property": "magnetic order and moments", "units": {"net spin moment": "μB per formula unit"}, "notes": ["A ground state's magnetic order is among collinear orders.", "A ground state's net spin moment is of the spins alone.", "A hybrid's magnetic order is among a few collinear orders from r²SCAN's search.", "The starting structure is a calculated one from the Materials Project, with 4 atoms in the primitive cell.", "Each ground state has the lowest of a few collinear magnetic orders, which needn't be the real crystal's.", "A method without structure_from relaxed the crystal itself. Its time sums all of its runs on this crystal, with any search of magnetic orders. A method with structure_from starts from that ground state, whose runs its time leaves out, and so does one with relaxed_again_from, which then relaxes the crystal by its own method. Runs on elements and free atoms, which many crystals share, are mostly left out too. Machines differ, so like runs' times can differ severalfold. K-points are counted before symmetry."], "calculated": {"the local density approximation": [{"method": "LDA", "program": "our DFT code", "values": {"magnetic order": "none", "net spin moment": 0.0}, "vCPU_hours": 0.067, "longest_run": "Our DFT code, LDA relaxation (4 atoms, 16×16×16 k-mesh, 5 steps): 9 s on 4 vCPUs (AMD EPYC)"}], "GGAs": [{"method": "AM05", "program": "VASP 6.6.1", "values": {"magnetic order": "none", "net spin moment": 0.0}}, {"method": "BLYP", "program": "our DFT code", "values": {"magnetic order": "none", "net spin moment": 0.0}, "vCPU_hours": 0.061, "longest_run": "Our DFT code, BLYP single point (8 atoms, 256 k-points, spin-polarised, light settings): 10 s on 4 vCPUs (AMD EPYC)"}, {"method": "PBE", "program": "VASP 6.6.1", "values": {"magnetic order": "none", "net spin moment": 0.0}}, {"method": "PBE", "program": "our DFT code", "values": {"magnetic order": "none", "net spin moment": 0.0}, "vCPU_hours": 0.057, "longest_run": "Our DFT code, PBE relaxation (4 atoms, 16×16×16 k-mesh, 5 steps): 10 s on 4 vCPUs (AMD EPYC)"}, {"method": "PBEsol", "program": "our DFT code", "values": {"magnetic order": "none", "net spin moment": 0.0}, "vCPU_hours": 0.071, "longest_run": "Our DFT code, PBEsol single point (8 atoms, 432 k-points, spin-polarised, light settings): 11 s on 4 vCPUs (AMD EPYC)"}, {"method": "PBEsol", "program": "VASP 6.6.1", "values": {"magnetic order": "none", "net spin moment": 0.0}}, {"method": "revPBE", "program": "our DFT code", "values": {"magnetic order": "none", "net spin moment": 0.0}, "vCPU_hours": 0.057, "longest_run": "Our DFT code, revPBE single point (8 atoms, 256 k-points, spin-polarised, light settings): 8 s on 4 vCPUs (AMD EPYC)"}, {"method": "RPBE", "program": "our DFT code", "values": {"magnetic order": "none", "net spin moment": 0.0}, "vCPU_hours": 0.057, "longest_run": "Our DFT code, RPBE relaxation (4 atoms, 15×15×15 k-mesh, 4 steps): 6 s on 4 vCPUs (AMD EPYC)"}], "GGAs with dispersion forces": [{"method": "BEEF-vdW", "program": "VASP 6.6.1", "values": {"magnetic order": "none", "net spin moment": 0.0}}, {"method": "optB86b-vdW", "program": "VASP 6.6.1", "values": {"magnetic order": "none", "net spin moment": 0.0}}, {"method": "optB88-vdW", "program": "VASP 6.6.1", "values": {"magnetic order": "none", "net spin moment": 0.0}}, {"method": "PBE+D3", "program": "our DFT code", "values": {"magnetic order": "none", "net spin moment": 0.0}, "vCPU_hours": 0.068, "longest_run": "Our DFT code, PBE+D3 single point (8 atoms, 432 k-points, spin-polarised, light settings): 12 s on 4 vCPUs (AMD EPYC)"}, {"method": "rev-vdW-DF2", "program": "VASP 6.6.1", "values": {"magnetic order": "none", "net spin moment": 0.0}}, {"method": "revPBE+D3", "program": "our DFT code", "values": {"magnetic order": "none", "net spin moment": 0.0}, "vCPU_hours": 0.07, "longest_run": "Our DFT code, revPBE+D3 single point (8 atoms, 432 k-points, spin-polarised, light settings): 9 s on 4 vCPUs (AMD EPYC)"}, {"method": "rVV10", "program": "VASP 6.6.1", "values": {"magnetic order": "none", "net spin moment": 0.0}}, {"method": "vdW-DF-cx", "program": "VASP 6.6.1", "values": {"magnetic order": "none", "net spin moment": 0.0}}, {"method": "vdW-DF2", "program": "VASP 6.6.1", "values": {"magnetic order": "none", "net spin moment": 0.0}}, {"method": "vdW-DF3-opt2", "program": "VASP 6.6.1", "values": {"magnetic order": "none", "net spin moment": 0.0}}], "meta-GGAs": [{"method": "LAK", "program": "VASP 6.6.1", "values": {"magnetic order": "none", "net spin moment": 0.0}}, {"method": "MS2", "program": "VASP 6.6.1", "values": {"magnetic order": "none", "net spin moment": 0.0}}, {"method": "OFR2", "program": "VASP 6.6.1", "values": {"magnetic order": "none", "net spin moment": 0.0}}, {"method": "r²SCAN", "program": "our DFT code", "values": {"magnetic order": "none", "net spin moment": 0.0}, "vCPU_hours": 0.071, "longest_run": "Our DFT code, r²SCAN single point (8 atoms, 432 k-points, spin-polarised, light settings): 8 s on 4 vCPUs (AMD EPYC)"}, {"method": "r²SCAN", "program": "VASP 6.6.1", "values": {"magnetic order": "none", "net spin moment": 0.0}}, {"method": "r²SCAN", "program": "ABINIT 10.8.3", "values": {"magnetic order": "none", "net spin moment": 0.0}}, {"method": "r²SCAN+D3", "program": "our DFT code", "values": {"magnetic order": "none", "net spin moment": 0.0}, "vCPU_hours": 0.073, "longest_run": "Our DFT code, r²SCAN+D3 single point (8 atoms, 432 k-points, spin-polarised, light settings): 18 s on 4 vCPUs (AMD EPYC)"}, {"method": "r²SCAN+D4", "program": "our DFT code", "values": {"magnetic order": "none", "net spin moment": 0.0}, "vCPU_hours": 0.076, "longest_run": "Our DFT code, r²SCAN+D4 single point (8 atoms, 432 k-points, spin-polarised, light settings): 14 s on 4 vCPUs (AMD EPYC)"}, {"method": "r²SCAN+rVV10", "program": "our DFT code", "values": {"magnetic order": "none", "net spin moment": 0.0}, "vCPU_hours": 0.12, "longest_run": "Our DFT code, r²SCAN+rVV10 single point (8 atoms, 432 k-points, spin-polarised, light settings): 18 s on 4 vCPUs (AMD EPYC)"}], "hybrid functionals": [{"method": "B3LYP", "program": "our DFT code", "values": {"magnetic order": "none", "net spin moment": 0.0}, "vCPU_hours": 1.1, "longest_run": "Our DFT code, B3LYP relaxation (4 atoms, 432 k-points, 5 steps): 76 s on 16 vCPUs (AMD EPYC)"}, {"method": "HSE06", "program": "our DFT code", "values": {"magnetic order": "none", "net spin moment": 0.0}, "vCPU_hours": 1.0, "longest_run": "Our DFT code, HSE06 relaxation (4 atoms, 432 k-points, 4 steps): 90 s on 16 vCPUs (AMD EPYC)"}, {"method": "HSE06+D3", "program": "our DFT code", "qualified_as": {"magnetic order": "with moments that are too faint to trust"}, "values": {"magnetic order": "ferromagnetic", "net spin moment": 0.22}, "vCPU_hours": 2.5, "longest_run": "Our DFT code, HSE06+D3 relaxation (4 atoms, 432 k-points, spin-polarised, 4 steps): 3.5 min on 16 vCPUs (Intel Xeon)"}, {"method": "HSEsol", "program": "our DFT code", "values": {"magnetic order": "none", "net spin moment": 0.0}, "vCPU_hours": 0.99, "longest_run": "Our DFT code, HSEsol relaxation (4 atoms, 432 k-points, 4 steps): 93 s on 16 vCPUs (Intel Xeon)"}, {"method": "PBE0", "program": "our DFT code", "values": {"magnetic order": "none", "net spin moment": 0.0}, "vCPU_hours": 1.4, "longest_run": "Our DFT code, PBE0 relaxation (4 atoms, 432 k-points, 4 steps): 1.8 min on 16 vCPUs (Intel Xeon)"}, {"method": "r²SCAN0", "program": "our DFT code", "values": {"magnetic order": "none", "net spin moment": 0.0}, "vCPU_hours": 1.5, "longest_run": "Our DFT code, r²SCAN0 single point (4 atoms, 432 k-points, spin-polarised): 2.2 min on 16 vCPUs (Intel Xeon)"}, {"method": "r²SCANh", "program": "our DFT code", "qualified_as": {"magnetic order": "its energy against the other sort of order wasn't established"}, "values": {"magnetic order": "ferromagnetic", "net spin moment": 0.33}, "vCPU_hours": 1.9, "longest_run": "Our DFT code, r²SCANh relaxation (4 atoms, 432 k-points, spin-polarised, 3 steps): 2.8 min on 16 vCPUs (Intel Xeon)"}]}, "without_a_value": [{"methods": ["PBE+U in our DFT code"], "why": "Our set-up doesn't run it: PBE+U's Hubbard U and elements' energies were fitted to oxides, and don't hold in an alloy."}, {"methods": ["SCAN in VASP"], "why": "Our set-up doesn't run it."}, {"methods": ["revTPSS in VASP"], "why": "Our set-up doesn't run it."}, {"methods": ["r²SCAN-L in VASP"], "why": "Our set-up doesn't run it."}]}